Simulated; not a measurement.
{"formula": "Ti2MnIr", "space_group": "P4/mmm", "property": "relaxed structure and formation energy", "method": {"name": "r²SCAN", "program": "dft", "known_error": "On alloys and other crystals with few anions or none in our tests, it missed measured formation enthalpies by 0.05 eV per atom and volumes by 1.5% on average. Its competing phases and elements may have used any of our builds. Put on one zero, their energies agreed within 0.13 meV per atom in nine of ten, but about one magnetic run in fifty ended in another state."}, "notes": ["A learned potential took the relaxation's first steps, and DFT finished it. No distortion of lower symmetry was looked for, except any that an order of spins or orbitals brings, so the crystal may be unstable against one.", "The values with spin–orbit coupling rest on a further run, with no atom moved. All the others leave it out.", "The hull is built from a list of measured and predicted phases of these elements, in the same method. Most of those were relaxed by a learned potential and then loosely by DFT, which in a few left the potential's cell as it was.", "In our tests the cohesive energies of 22 transition metals missed by 0.4 eV per atom on average, and a compound carries its elements' errors in proportion.", "The states at the Fermi level are averaged over about 0.1 eV.", "The formation energy is relative to ω-Ti (lower in r²SCAN than its usual form), antiferromagnetic δ-Mn (lower in r²SCAN than its usual form) and fcc Ir."], "structure": {"cell": {"a": 4.291, "c": 3.031}, "sites": [["Ti", "2e", 0, 0.5, 0.5], ["Mn", "1a", 0, 0, 0], ["Ir", "1c", 0.5, 0.5, 0]], "relaxed_in": "r²SCAN", "before_relaxation": {"source": "a calculated one from the Open Quantum Materials Database", "space_group": "P4/mmm", "cell": {"a": 4.296, "c": 3.04}, "sites": [["Ti", "2e", 0, 0.5, 0.5], ["Mn", "1a", 0, 0, 0], ["Ir", "1c", 0.5, 0.5, 0]]}}, "values": {"formation_energy_eV_per_atom": -0.645, "energy_above_hull_meV_per_atom": 37, "cohesive_energy_eV_per_atom": 5.58, "band_gap_eV": 0.0, "states_at_fermi_level_per_eV_per_atom": 0.2, "unenhanced_sommerfeld_coefficient_mJ_per_K2_per_mol_of_atoms": 0.47, "density_g_per_cm3": 10.2, "volume_Å3_per_atom": 13.96, "magnetic_order": "none", "formation_energy_with_spin_orbit_eV_per_atom": -0.646, "band_gap_with_spin_orbit_eV": 0.0, "states_at_fermi_level_with_spin_orbit_per_eV_per_atom": 0.2, "dimensions_of_bonding": 3, "is_polar": false, "nearest_neighbours_Å": {"Ti–Ir": 2.63, "Ti–Mn": 2.63}, "neighbours": {"Ti": "4 Mn at 2.63 Å, 4 Ir at 2.63 Å and 6 Ti at 3.03 Å", "Mn": "8 Ti at 2.63 Å, 2 Mn at 3.03 Å and 4 Ir at 3.03 Å", "Ir": "8 Ti at 2.63 Å, 2 Ir at 3.03 Å and 4 Mn at 3.03 Å"}, "lowest_mixture_of_other_formulas": [{"formula": "Ti2Ir", "space_group": "I4/mmm", "share_of_atoms": 0.75, "formation_energy_eV_per_atom": -0.781, "structure_is_by_analogy": true}, {"formula": "Mn", "share_of_atoms": 0.25}], "energy_above_that_mixture_meV_per_atom": -60}, "notes_on_the_results": {"notes": ["The crystal lies 37 meV per atom above another structure of this formula, one from the Materials Project in space group Fm-3m. That structure has a formation energy of −0.682 eV per atom and 13.9 Å³ per atom, and is listed with 4 atoms in its primitive cell. On its own mesh of k-points, that structure's gap is zero in r²SCAN.", "This is the lowest state found from 14 collinear starts. With the two compared states relaxed and with the full k-points, this state lies 127 meV per Mn below the state whose large Mn spins are parallel.", "Its electrons could fill whole bands, but these overlap the next by at least 1.13 eV."]}, "run_times": {"relaxation_and_ground_state": ["The learned potential PET-OMat, first guess at the structure, which DFT may not use (4 atoms): 8 s on 4 vCPUs (Intel Xeon).", "r²SCAN single point, 15 runs: from 6 s (4 atoms, 512 k-points, spin-polarised, light settings) to 62 s (16 atoms, 128 k-points, spin-polarised, light settings) on 4 vCPUs, summing to 5.8 min.", "r²SCAN relaxation, 2 runs (4 atoms): 7 s (648 k-points, 5 steps) and 46 s (588 k-points, spin-polarised, 8 steps) on 4 vCPUs.", "r²SCAN relaxation, 2 runs (4 atoms): 9 s (3,630 k-points, 4 steps) and 12 s (3,564 k-points, spin-polarised, 6 steps) on 16 vCPUs (AMD EPYC).", "r²SCAN single point, 3 runs (spin-polarised, light settings): from 9 s (4 atoms, 504 k-points) to 4.0 min (8 atoms, 256 k-points) on 4 vCPUs, summing to 4.5 min.", "r²SCAN single point with band energies (4 atoms, 784 k-points, bands at 354 k-points): 7 s on 4 vCPUs (AMD EPYC).", "r²SCAN single point with density of states (4 atoms, 2,662 k-points): 16 s on 4 vCPUs (Intel Xeon).", "r²SCAN+SOC single point with density of states (4 atoms, 2,662 k-points): 11 s on 16 vCPUs (AMD EPYC).", "Together these used 55 vCPU-minutes."]}}